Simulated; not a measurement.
{"formula": "SnNb3S6", "space_group": "P6_322", "property": "orbital make-up of the electronic states", "method": {"name": "r²SCAN, with Löwdin's projections of the states", "program": "our DFT code", "known_error": "In our tests on 61 crystals, our DFT code and VASP agreed within 0.05 eV on a centre and 1 point on a share nine times in ten, but another choice of orbitals often changes a share by 10 to 60% of itself, and typically moves a centre by 0.1 eV, or by 0.3 for an early metal's d and 0.7 for a metal's p."}, "notes": ["Our DFT code projects the states on free atoms' orbitals, made orthogonal by Löwdin's method, and our own script averages over energy, so counts and shares are approximate.", "A shell's centre is the mean energy of the middle 80% of its filled states, over all its element's atoms, and its marks are the means around their 10% and 90% points. Its count includes its share of the bonds, so a formally empty shell has one too.", "Energies are from the Fermi level, and states are counted down to −17 eV. A shell may have gaps between its marks, so its centre is a mean and needn't be a level. Weight in a distant band can pull a mark far out, and the centre too.", "Densities of states are of both spins, and are converged to about 5%, except beside narrow peaks and in dips. Those at the Fermi level are averaged over about 0.1 eV, so beside a steep edge they take in its tail.", "The rest of the states lies in shells that aren't named, such as most elements' outer s, or in no orbital, as between the atoms. Most metals' empty p shells aren't projected on, so their neighbours' counts and shares take in part of that weight.", "These states are calculated without spin–orbit coupling, which would split Sn 5p."], "values": {"filled_shells": {"Sn 5s": {"electrons_per_atom": 1.9, "centre_eV": -5.82, "lower_mark_eV": -9.4, "upper_mark_eV": -1.3}, "Sn 5p": {"electrons_per_atom": 1.5, "centre_eV": null, "lower_mark_eV": null, "upper_mark_eV": -1.6}, "Nb 4d": {"electrons_per_atom": 4.1, "centre_eV": null, "lower_mark_eV": null, "upper_mark_eV": -0.4}, "S 3p": {"electrons_per_atom": 4.4, "centre_eV": -3.67, "lower_mark_eV": -5.8, "upper_mark_eV": -1.9}}, "states_at_the_fermi_level_per_eV_per_atom": 0.29, "mean_states_per_eV_per_atom_in_ranges_from_the_fermi_level": {"−1.5 to 0 eV": 0.42, "−0.3 to 0 eV": 0.39, "0 to 0.3 eV": 0.21, "0 to 1.5 eV": 0.081}, "shares_at_the_fermi_level_percent": {"Nb 4d": 76, "S 3p": 17, "Sn 5p": 3, "Sn 5s": 1, "the rest": 4}, "states_at_the_fermi_level_per_eV_per_atom_of_its_element": {"Sn 5s": 0.028, "Sn 5p": 0.074, "Nb 4d": 0.74, "S 3p": 0.081}}, "structure": {"cell": {"a": 5.827, "c": 14.481}, "sites": [["Sn", "2c", "1/3", "2/3", 0.25], ["Nb", "2a", 0, 0, 0], ["Nb", "4f", "1/3", "2/3", 0.5012], ["S", "12i", -0.0003, 0.3325, 0.6072]], "relaxed_in": "r²SCAN", "starting_structure": "a calculated one from the Materials Project"}, "ground_state": {"method": "r²SCAN", "program": "our DFT code", "energy_above_hull_meV_per_atom": 0, "magnetic_order": "none"}, "notes_on_the_results": {"notes": ["Part of Sn 5p lies far down, among the s bands, which pull its lower mark down to −13.5 eV, and can pull its centre too, which comes out at −5.37 eV, so neither is given as a value.", "Part of Nb 4d lies far down, among the s bands, which pull its lower mark down to −9.1 eV, and can pull its centre too, which comes out at −2.97 eV, so neither is given as a value.", "Within 1.5 eV of the Fermi level the density of states, per eV and atom and averaged over about 0.1 eV, is highest (1.00) at −0.50 eV. It stays above half of that from −0.72 to −0.28 eV. Unaveraged, it is under 0.002, as in a gap or a very light band, from about +0.98 to +1.33 eV."]}, "run_times": {"this_property": ["Our DFT code, r²SCAN single point with density of states (20 atoms, 147 k-points, 845-point k-mesh for the density of states): 37 s on 16 vCPUs (AMD EPYC)."]}}